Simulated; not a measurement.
{"property": "capture of carriers at a defect's level", "host": "β-Ga₂O₃", "formula": "Ga2O3", "space_group": "C2/m", "defect": "N on a site of O", "symbol": "N_O", "level": "(+1/0)", "lies_on": "site 3 of O's 3 kinds (3 Ga at a mean 1.87 Å in the crystal)", "series": ["Capture at the levels of N_O in β-Ga₂O₃", "Capture at the (+1/0) level of N_O in β-Ga₂O₃, alone and with a neighbouring defect", "Capture at the (+1/0) level of defects on a site of O in β-Ga₂O₃", "Capture at the (+1/0) level of N on an anion's site, in several hosts"], "method": "Every value is calculated by DFT, and not measured, in our plane-wave PAW DFT code. Each is under its method's name: the screened hybrid HSE06; DD-r²SCAN, which is r²SCAN with a share of 1/ε∞ = 0.265 of unscreened exact exchange; the middle-range hybrid HISS; or plain r²SCAN, whose gap is too narrow. The cell has 170 sites, on r²SCAN's lattice, with one mean-value k-point and smooth cutoffs centred on 510 eV (HSE06 and HISS) and 540 eV (DD-r²SCAN and r²SCAN). Each charge's start came from a search of many sites, shapes and spins in r²SCAN and HSE06, on an earlier build. HSE06 relaxed those starts. To find two states that a downhill path joins, one charge's structure is then given the other charge and relaxed. Each method relaxed both states at those spins, and followed each along the line through the minima, with closed shells kept unpolarised. Lower electronic states were searched for at both minima's structures, and not at the other points. The points take a looser SCF tolerance than the default, which moved a test's energy by under 0.2 meV. Where the carrier leaves its orbital on the defect, the difference of the two curves is extended as a straight line. Levels have Kumagai and Oba's correction (Phys. Rev. B 89, 195205), and count from that method's own band edges. The ions beyond the cell are added, as a second vibration that a point charge displaces, to the relaxation energies, Huang–Rhys factors, light, barriers and cross-sections. Cross-sections follow Alkauskas, Yan and Van de Walle (Phys. Rev. B 90, 075202), on each method's anharmonic curves. All take HSE06's electron–phonon coupling with the bands within 26 meV of the edge, uncorrected for the cell's charge, and a point charge's Sommerfeld factor at HSE06's harmonic mean mass. That analysis is by our own code. There is no spin–orbit coupling, dispersion term, vibrational entropy or narrowing of the gap by vibrations.", "lab_check": {"result": "This kind missed most of the marks that were set before it was compared with measurements. Only its levels passed. The figures are HSE06's, mostly for Si, Ge and GaN, and no gate oxide or silicon nitride was checked.", "levels": "Passed in HSE06 and DD-r²SCAN, and missed in the other two. 55 of 57 were found, and missed by 0.13 eV on average (10% of the gap), and by up to 0.67. DD-r²SCAN's missed by 0.13, HISS's by 0.18 and r²SCAN's by 0.28. Differences within a host missed by 0.14 eV, which is 90% of their mean size, though those over 0.2 eV had the right sign in 93% of pairs. The only three in oxides (Ga₂O₃ and ZnO) were all about 0.4 eV too shallow (34 to 71% of their depth). HSE06's gaps of GaN and AlN are 8% too narrow, and the other hybrids' 5 to 16% too wide. Oxides' gaps may be further off.", "relaxation_energies": "Missed. 20 were too large by 0.17 eV on average (53% of the measured mean), as an offset and not a factor, and the other hybrids' were larger still. In GaN about 0.07 eV of that comes from how the measured ones are defined. Changes within a host were good to 28%, and those over 0.1 eV had the right sign in 96% of pairs. Ten phonon energies were 37% too low, largely as they leave out the ions beyond the cell.", "light": "Missed. All 16 energies were too low, by 0.45 eV on average (17%; DD-r²SCAN's missed by 12% and HISS's by 11%) and by up to 1.3 in ZnO, though changes over 0.2 eV within a host all had the right sign. Ten widths in GaN were within 11% on average, but their order was unreliable.", "cross_sections": "Missed badly. 30 of 44 got a value. The 16 that release under three times their relaxation energy were off by a median factor of 10, and by up to 10⁵. The other 14 were off by a median factor of about 6,000, and by up to 10¹⁰ or more, nearly all too low, as were all 7 at attractive centres.", "barriers": "Missed. The cross-sections' own had a value for only 11, which missed by 0.02 eV on average, or as much as their size. Of the 16 classical barriers on the curves, 8 were under 0.1 eV, and the rest were 0.12 to 2.3 eV. So a high barrier or a small cross-section here doesn't show that the real capture is slow."}, "known_error": "A random sample, of 69 levels of 25 defects, was repeated in HSE06 in a cell about twice as large, at one k-point. In gaps over 2 eV the levels moved by 0.3% of the gap on average, the relaxation energies by 1.5% of their mean and the barriers by 5% of theirs. In narrower gaps those were 1.3%, 7% and 27%, the last mostly in a few cases. Cross-sections typically moved under twofold, but at worst by over 10⁵ (in Ge). By the later, fuller set of those repeats, about one in nine distances between the minima, and one in seven Huang–Rhys factors, moved by 10% or more. Searching 26 crossings in all coordinates changed their barriers by about 20% of their mean, and lowered 5 by over 0.1 eV. In a small cell, VASP's HSE06 repeated 172 sums of the two relaxation energies to 0.3% of their mean in the wider gaps, and to 0.5% in the narrower. In one more it ended in another electronic state, and was 55% higher. A barrier that rests on an extended curve is rough. Searching 61 defects again, with three times the random moves, found a lower state at 7 of their 183 stable charges (4%).", "definitions": "Q is the mass-weighted distance along the straight line from the higher charge's minimum (x = 0) to the lower's (x = 1). A charge's relaxation energy is its energy at the other's structure above its own minimum. Its phonon energy is from the cell's curvature along Q about that minimum, and its Huang–Rhys factor counts the phonons in its relaxation. A barrier on the curves is the least classical energy at which the two states meet, with the carrier at its band's edge. Tunnelling or a crossing off the line can make a real activation energy far lower, and a repulsive centre's field adds to it. Marcus's is (released − λ)²/4λ, for the mean relaxation energy λ, where the two are within twofold. A capture is inverted if it releases more than the final charge's relaxation energy. Light's energies are vertical ones, between the level and that band's edge. They're given where they lie in the gap and both charges keep the carrier on the defect, and don't show that it glows. A width is at half height, for a Gaussian. It takes one vibration along the line for all those in the cell, and so is narrower than they would give wherever soft and stiff ones both take part. A cross-section is for direct capture by many phonons alone, into one final structure, and is the coefficient over √(3kT/m), with the density-of-states mass. It leaves out capture through excited or hydrogen-like states, other vibrations, Auger capture and light, so a real one can be far larger. The carrier is taken to be in its band, though many oxides trap holes by themselves. A host's atom between the sites, with an empty site beside it, has sometimes just swung aside by about 1 Å, with its bonds whole. A small v is a vacancy.", "notes_with_values_in_HSE06_unless_they_name_another_method": ["In this host HSE06 traps a hole with no defect, about 0.24 eV from its band's edge. So a defect binds one only by as much as its level is deeper than that.", "Some of these results are doubtful; see the notes after them."], "band_gap_eV": {"HSE06": 4.21, "DD-r²SCAN": 5.54, "HISS": 5.39, "r²SCAN": 3.02}, "level_above_valence_band_eV": {"HSE06": 1.61, "DD-r²SCAN": 2.01, "HISS": 2.1, "r²SCAN": 0.54}, "distance_between_the_minima_u½Å": {"HSE06": 4.28, "DD-r²SCAN": 4.28, "HISS": 4.39, "r²SCAN": 4.09}, "longest_move_of_an_atom_Å": {"HSE06": 0.59, "DD-r²SCAN": 0.59, "HISS": 0.61, "r²SCAN": 0.57}, "part_of_each_relaxation_energy_from_ions_beyond_the_cell_eV": 0.3, "states": [{"charge": 1, "net_spin_μB": 0, "structure_in_HSE06": "One N lies 0.60 Å from a 3-fold site of O, with 1 O at 1.51 Å and 3 Ga at 1.96 to 2.05 Å.", "relaxation_energy_eV": {"HSE06": 2.27, "DD-r²SCAN": 2.38, "HISS": 2.68, "r²SCAN": 1.44}, "phonon_energy_meV": {"HSE06": 81, "DD-r²SCAN": 80, "HISS": 86, "r²SCAN": 71}, "Huang_Rhys_factor": {"HSE06": 28.0, "DD-r²SCAN": 30.0, "HISS": 31.0, "r²SCAN": 20.0}}, {"charge": 0, "net_spin_μB": 1, "structure_in_HSE06": "One N lies on a 3-fold site of O, with 3 Ga at 1.88 to 1.96 Å.", "relaxation_is_a_rough_one_from_an_extended_curve_in": "HSE06, DD-r²SCAN, HISS and r²SCAN", "relaxation_energy_eV": {"HSE06": 4.07, "DD-r²SCAN": 4.44, "HISS": 4.78, "r²SCAN": 3.65}, "phonon_energy_meV": {"HSE06": 33, "DD-r²SCAN": 35, "HISS": 36, "r²SCAN": 33}, "Huang_Rhys_factor": {"HSE06": 120.0, "DD-r²SCAN": 120.0, "HISS": 130.0, "r²SCAN": 100.0}}], "electron_capture": {"reaction": "N_O(+1) + e⁻ → N_O(0)", "centre": "attractive", "energy_released_eV": {"HSE06": 2.6, "DD-r²SCAN": 3.53, "HISS": 3.29, "r²SCAN": 2.48}, "barrier_rests_on_an_extended_curve_in": "HSE06, DD-r²SCAN, HISS and r²SCAN", "barrier_on_the_curves_eV": {"HSE06": "0.1 to 0.2, by where the extension begins", "DD-r²SCAN": 0.07}, "Marcus's_barrier_eV": {"HSE06": 0.03, "DD-r²SCAN": 0.0, "HISS": 0.01}, "no_cross_section": "No usable electron–phonon coupling was obtained."}, "hole_capture": {"reaction": "N_O(0) + h⁺ → N_O(+1)", "centre": "neutral", "energy_released_eV": {"HSE06": 1.61, "DD-r²SCAN": 2.01, "HISS": 2.1, "r²SCAN": 0.54}, "barrier_on_the_curves_eV": {"DD-r²SCAN": 0.05}, "Marcus's_barrier_eV": {"HSE06": 0.19, "DD-r²SCAN": 0.14, "HISS": 0.18}, "no_cross_section": "No usable electron–phonon coupling was obtained."}, "agreement_between_methods": {"the_level_lies": {"in the gap's lower half": "HSE06, DD-r²SCAN, HISS and r²SCAN"}, "the_lower_barrier_on_the_curves_is": {"neither, within 0.05 eV or both too high": "DD-r²SCAN", "the hole's": "HISS", "the electron's": "r²SCAN"}, "the_electron's_capture_is": {"not inverted": "HSE06, DD-r²SCAN, HISS and r²SCAN"}, "the_hole's_capture_is": {"not inverted": "HSE06, DD-r²SCAN, HISS and r²SCAN"}, "range_of_λ_among_the_hybrids_as_percent_of_its_mean": 16}, "atoms_in_HSE06": {"orbital_that_takes_the_carrier": "By Löwdin's projections at x = 0.4 and one k-point, which can make like atoms differ, it has 58% on N1 (mostly p) and 26% on O1 (mostly p), and 0% on the half of the atoms that is furthest from the defect.", "bonds_and_near_distances_that_change_most_Å_from_+1_to_0": ["O1–N1 1.513 → 2.685", "Ga6–O1 2.267 → 1.957", "Ga5–O1 2.028 → 1.847", "Ga4–O1 2.022 → 1.847", "Ga3–N1 2.045 → 1.956", "Ga6–O2 1.920 → 2.001"], "columns": "atom | place at x = 0, in Å from the defect's middle | move to x = 1, in Å | moments at x = 0 and 1, in μB | Bader charges likewise", "nearest_atoms": ["N1 | 0.00 0.00 0.00 | 0.09 0.00 -0.57 | 0.00 0.78 | -0.92 -1.18", "O1 | -0.32 0.00 1.48 | -0.17 0.00 0.57 | 0.00 0.05 | -0.94 -1.32", "Ga1 | -0.92 1.53 -0.80 | -0.01 0.02 -0.08 | 0.00 0.03 | 1.91 1.91", "Ga2 | -0.92 -1.53 -0.81 | -0.02 -0.01 -0.08 | 0.00 0.03 | 1.91 1.91", "Ga3 | 2.03 0.00 -0.23 | -0.01 0.00 -0.04 | 0.00 0.02 | 2.00 2.00", "Ga4 | 0.55 -1.59 2.38 | -0.07 0.06 0.05 | 0.00 0.00 | 1.96 1.98", "Ga5 | 0.55 1.59 2.39 | -0.07 -0.07 0.04 | 0.00 0.00 | 1.96 1.98", "Ga6 | -2.57 0.00 1.75 | 0.14 0.00 0.06 | 0.00 0.00 | 2.03 2.05", "O2 | -4.39 0.01 1.14 | 0.07 0.00 0.00 | 0.00 0.00 | -1.35 -1.35"]}, "curves_in_HSE06": {"columns": "x | Q in u½Å | the cell's energy in eV above its own minimum, of N_O(+1) | of N_O(0). Brackets mark a point that the curve leaves out, as one charge's electrons are changing their state there or before it, and a dash one that wasn't obtained.", "points": ["-0.32 | -1.36 | 2.680 | (5.631)", "-0.25 | -1.09 | 1.454 | (4.406)", "-0.18 | -0.78 | 0.614 | (3.566)", "-0.15 | -0.64 | 0.386 | (3.337)", "0.00 | 0.00 | 0.000 | (2.928)", "0.20 | 0.86 | 0.309 | 2.201", "0.40 | 1.71 | 0.838 | 1.071", "0.60 | 2.57 | 1.318 | 0.429", "0.80 | 3.42 | 1.685 | 0.101", "1.00 | 4.28 | 1.974 | 0.000", "1.23 | 5.27 | 2.302 | 0.128", "1.51 | 6.45 | 2.794 | 0.590", "1.79 | 7.65 | 3.498 | 1.398", "2.08 | 8.90 | 4.482 | 2.612"]}, "host_crystal": {"primitive_cell_Å": ["0.0000 3.0398 0.0000", "-1.3888 0.0000 5.6410", "6.1283 -1.5199 0.0022"], "supercell_matrix": [[-2, -2, -1], [-4, 1, 0], [1, -1, -2]], "nearest_image_Å": 12.6, "means_over_directions_in_r²SCAN": {"optical_permittivity": 3.78, "static_permittivity": 11.0, "mean_longitudinal_optical_phonon_meV": 80}, "masses_of_one_band_and_valley_in_HSE06": {"electron": {"density_of_states": 0.27, "harmonic_mean": 0.27}, "hole": {"density_of_states": 3.7, "harmonic_mean": 3.6}}}, "notes_on_the_results": {"notes_with_values_in_HSE06_unless_they_name_another_method": ["At the other charge's structure N_O(+1) has a lower electronic state than the one whose values are given: by 0.27 eV in HSE06 (net spin 2 μB), 0.39 eV in DD-r²SCAN (net spin 2 μB), 0.32 eV in HISS (net spin 2 μB) and 0.41 eV in r²SCAN (net spin 2 μB).", "In HISS an atom moves by over 0.6 Å, so one straight vibration describes the change only roughly."]}, "run_times": ["HSE06 relaxation and search for lower electronic states in our DFT code, 3 runs (170 atoms): 26 to 33 s each on one H200.", "HSE06 in our DFT code: both charges' relaxations, the points of both curves, and the searches for lower electronic states (170 atoms): 234 s on one H200.", "HSE06 relaxation of the perfect supercell, and band edges in the primitive cell, in our DFT code (170 atoms): 19 s on one H200.", "DD-r²SCAN in our DFT code: both charges' relaxations, the points of both curves, and the searches for lower electronic states (170 atoms): 402 s on one H200.", "DD-r²SCAN relaxation of the perfect supercell, and band edges in the primitive cell, in our DFT code (170 atoms): 17 s on one H200.", "HISS in our DFT code: both charges' relaxations, the points of both curves, and the searches for lower electronic states (170 atoms): 344 s on one H200.", "HISS relaxation of the perfect supercell, and band edges in the primitive cell, in our DFT code (170 atoms): 51 s on one H200.", "r²SCAN in our DFT code: both charges' relaxations, the points of both curves, and the searches for lower electronic states (170 atoms): 1,022 s on 32 vCPUs (Intel Xeon).", "r²SCAN relaxation of the perfect supercell, and band edges in the primitive cell, in our DFT code (170 atoms): 20 s on 32 vCPUs (AMD EPYC)."]}